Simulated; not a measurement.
{"title": "Ir dissolved in Rh", "series": ["Guests in Rh, on the host's site", "Ir in elemental metals, on the host's site"], "method": "Plane-wave PAW DFT in our DFT code, in a neutral periodic cell of the ideal crystal, of fixed size, at 0 K, with no zero-point energy or spin–orbit coupling. The learned potential PET-OMat-S 1.0 proposed starting structures, and gives none of the values. r²SCAN relaxed them with quicker settings: a 2×2×2 k-mesh, a smearing of 0.2 eV, coarser grids, larger cores for a host's late metals, and plane waves that fade out around 390 eV. r²SCAN's energies are single points at those structures, on a 6×6×6 mesh (interpolated from a coarser one) with that cutoff at 570 eV and a search for lower electronic and magnetic states, and are extrapolated from a smearing of 0.1 eV to none. PBEsol, RPBE and optB86b-vdW gave single points on the coarse mesh, with spin only where r²SCAN has moments and with those structures stretched to each one's own lattice, and take r²SCAN's correction for the mesh.", "definitions": "A solution energy is that of putting one guest atom in the crystal, and is positive where that costs energy. The guest comes from face-centred cubic Ir. A removed host atom joins the host. A relaxation volume is by how much the defect would swell a free crystal, from the cell's pressure. The strain energy is roughly what that swelling would take off the solution energy, and hasn't been taken off. A route's highest saddle includes the making of any vacancy, and so is its activation energy in equilibrium, along its easiest direction. Routes and sites that aren't listed aren't compared, and may be lower.", "known_errors": "These solution energies haven't been checked against measurements. In metals, solutes' activation energies by vacancies were on average 6% off the measured ones, and their differences 74%. That misses our mark for the differences. In tests, a final mesh 1.6 times as dense moved 9 solution energies by 0.03 eV on average (0.9% of their size, and 0.06 eV at most). Cells of twice the size moved 15 solution energies by 0.05 eV on average (1.4% of their size, and 0.19 eV at most). VASP in our DFT code's place moved 9 solution energies by 0.01 eV on average (0.3% of their size, and 0.03 eV at most).", "host": {"name": "Rh", "structure": "face-centred cubic", "space_group": "Fm-3m (225)", "r²SCAN lattice constants, Å": [3.801, 3.801, 3.801], "r²SCAN bulk modulus, GPa": 280, "supercell": "108 sites, at least 11.4 Å from their images"}, "sites": {"on the Rh site": {"solution energy, eV": {"r²SCAN": -0.09, "PBEsol": -0.09, "RPBE": -0.07, "optB86b-vdW": -0.09}, "agreement": "r²SCAN, PBEsol, RPBE and optB86b-vdW put it from -0.09 to -0.07 eV, a spread of 22% of r²SCAN's value.", "in r²SCAN": {"guest's nearest atoms' distances, Å": {"Rh": [2.68, 2.68, 2.68, 2.68, 2.68, 2.68, 2.68, 2.68, 2.68, 2.68, 2.68, 2.68]}, "guest's Bader charge, e": -0.15, "guest's Bader volume, Å³": 15.2, "guest's moment, μB": 0.0, "relaxation volume, Å³": 0.5, "those distances in the perfect crystal, Å": {"Rh": [2.69, 2.69, 2.69, 2.69, 2.69, 2.69, 2.69, 2.69, 2.69, 2.69, 2.69, 2.69]}, "guest's distance from the site, Å": 0.0, "largest move of a host atom, Å": 0.01, "strain energy of the fixed cell, eV": 0.0, "atoms around the guest (x y z from it, Å)": "Rh -1.90 -1.90 0.00; Rh 0.00 1.90 1.90; Rh -1.90 0.00 1.90; Rh -1.90 0.00 -1.90; Rh 0.00 -1.90 1.90; Rh 0.00 1.90 -1.90; Rh 0.00 -1.90 -1.90; Rh 1.90 -1.90 0.00; Rh 1.90 0.00 1.90; Rh 1.90 0.00 -1.90; Rh 1.90 1.90 0.00; Rh -1.90 1.90 0.00"}}}, "compared": {"each route's highest saddle over the guest on its lowest site, eV": {"by vacancies": {"r²SCAN": 4.1, "PBEsol": 4.61, "RPBE": 3.83, "optB86b-vdW": 4.28}}}, "run_times": ["r²SCAN relaxation of the perfect supercell, in our DFT code (108 atoms): 53 s on 16 vCPUs (AMD EPYC).", "r²SCAN single points at the full cutoff, on the fine mesh with a search for lower electronic states, and on the coarse mesh, in our DFT code, 2 runs (108 atoms): 1,636 to 4,341 s each on 16 vCPUs (AMD EPYC, Intel Xeon).", "single points in PBEsol, RPBE, optB86b-vdW, in our DFT code, 2 runs (108 atoms): 337 to 980 s each on 8 vCPUs (AMD EPYC, Intel Xeon).", "relaxations of a reference crystal or molecule in each functional, in our DFT code, 4 runs (1 atoms): 8 to 71 s each on 8 vCPUs (AMD EPYC, Intel Xeon).", "a search for single sites' forms with the learned potential PET-OMat-S 1.0, which only proposes structures (108 atoms): 39 s on 4 vCPUs (Intel Xeon).", "r²SCAN relaxations of one site, in our DFT code (108 atoms): 147 s on 8 vCPUs (AMD EPYC)."]}